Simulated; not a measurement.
{"material": "amorphous SiO₂/largely crystalline HfO₂ with an oxide layer of 75% Gd and 25% Ge", "family": "dipole layers between amorphous silica and largely crystalline hafnia", "design": {"dopant": "Ge", "codopant": "Gd", "share": 75}, "added_cations_1e14_per_cm2": {"Gd": 5.44, "Ge": 1.81}, "method": "Learned potentials made this structure. NEP89 quenched the two films, and PET-MAD relaxed them, and then, with every mass set to 25 u, melted the middle of the stack at 5000 K, held it at 3200 K for 4.5 ps, cooled it to 1400 K in 9 ps and then to 100 K, and relaxed it. r²SCAN in VASP at 420 eV (PAW, Γ point, dipole correction) then relaxed it for up to 12 steps, towards 0.12 eV/Å. Atoms tagged 0 stayed where the potentials put them, and those tagged 2 moved as one body. A threshold shift is the vacuum step of a blank, which is the same stack with a layer of HfO₂, less this stack's. The learned potential is poor for open 4f shells, so it melted Y in place of Gd, and only the DFT relaxation tells the two apart. There Gd is trivalent, with its 4f electrons held in the core, so their levels are left out of the gap. Our DFT code has no PAW file of Eu, Gd or Yb with 4f in the core, so VASP calculated these cells. The undoped ones are our DFT code's.", "check_against_measurements": "This method missed its check: for six elements, differences between mean shifts were 0.32 V off, where 0.25 was allowed and predicting no change gives 0.44. That supports a large change's direction, and not its size. The other quantities are unchecked. Measured with Gd alone, in other stacks: about −0.35 V from a cap of unknown dose, though +0.11 V without the gate's silicon overlayer (Caraveo-Frescas et al., Applied Physics Letters, 2012). No measured shift was compared for Ge.", "limits": "There is no silicon channel, gate metal or fixed charge, and the layer was put at the interface by hand. The potentials have no explicit long-range electrostatics. PET-MAD's energies favour large dipoles more than r²SCAN's do, so it probably exaggerates differences between layers. The slab's free faces can set its gap. The melt's height is fixed by an assumed volume for each oxide, which the added thickness mostly repeats.", "note": "This is one small glass. Its step scatters from glass to glass by 0.6 to 1.2 V, depending on the layer, so only the mean of many is a prediction. A state's shares are of its weight inside VASP's PAW spheres, and another division would give other shares.", "zero_of_the_shifts": "The blank only adds HfO₂ to HfO₂, which should shift nothing, yet its vacuum step lies 0.26 ± 0.05 V from that of the stack with no layer, for an unknown cause. So the zero of these shifts is unsure by about that much, and those from the blank were mostly more negative than the measured ones.", "threshold_shift_of_all_cells_V": {"mean": -0.382, "standard_error": 0.074, "cells": 127, "mean_from_the_stack_with_no_layer": -0.122}, "r2SCAN": {"vacuum_step_hafnia_less_silica_eV": -1.682, "slab_gap_eV": 4.034, "highest_filled_state_shares": {"O": 0.9, "Si": 0.0, "Hf": 0.05, "Ge": 0.01, "Gd": 0.05}, "lowest_empty_state_shares": {"O": 0.14, "Si": 0.0, "Hf": 0.86, "Ge": 0.0, "Gd": 0.0}, "threshold_shift_V": -0.172, "largest_force_left_eV_per_angstrom": 0.18, "dopants": {"Gd": {"effective_coordination_number": 4.65, "oxygen_bond_angstrom": 2.249, "share_of_its_oxygens_on_Si": 0.5, "share_of_its_oxygens_on_Hf": 0.46}, "Ge": {"effective_coordination_number": 3.93, "oxygen_bond_angstrom": 1.755, "share_of_its_oxygens_on_Si": 0.12, "share_of_its_oxygens_on_Hf": 0.62}}, "Si_O_Si_bridges": 41, "oxygens_on_one_Si": 14, "O_O_bonds": 0}, "structure_from_the_learned_potentials": {"cell_angstrom": [10.5, 10.5, 29.0], "elements": "O O O O O O O O O O Si O O Si O Si O Si Si Si O O Si O Si Si O O O O O O O O O Si Si Si Si O O O O Si Si Si Si O O O O O O Si O Si Si Si O Si Si O O O Si O O O O O O O Hf O O Hf O O O Hf Hf O Hf O Hf Hf Hf Hf O Hf O O Hf O O O Hf Hf Hf O O O O O O O O O O O O Hf Hf O Hf Hf O O O Hf O O Hf O O O O O Hf O O O O O O Hf O O Hf O O O O Hf O O Ge O O Gd Gd O Gd Gd O O O O O O Gd Ge O O Gd", "tags": "000000101001100110010111001110000001011111110011010100101011101010111111111211222211112211212122112222211112221211221211111121212122122122112222111111111111111111111", "positions_angstrom": [[5.554, 1.892, 6.101], [6.562, 4.452, 5.593], [10.26, 9.547, 7.538], [0.335, 1.472, 8.657], [4.855, 10.169, 7.465], [3.696, 0.195, 5.125], [1.322, 5.149, 10.283], [0.95, 10.071, 5.211], [3.287, 9.372, 9.654], [6.982, 8.707, 7.566], [5.445, 3.518, 6.395], [7.349, 8.443, 13.644], [10.059, 1.165, 13.339], [2.313, 3.588, 6.029], [0.058, 5.784, 7.804], [3.37, 7.786, 9.346], [4.971, 9.076, 12.537], [0.138, 5.9, 6.189], [1.889, 1.726, 8.261], [6.424, 9.636, 13.011], [4.656, 7.613, 8.37], [2.163, 7.054, 8.616], [1.184, 7.871, 13.629], [8.024, 3.961, 9.702], [2.177, 0.62, 5.585], [10.296, 10.442, 8.867], [9.038, 5.729, 11.495], [6.875, 4.425, 12.1], [9.191, 3.152, 11.886], [8.821, 9.131, 5.508], [3.919, 3.954, 5.937], [5.776, 3.847, 7.985], [0.394, 7.495, 5.84], [2.238, 0.575, 7.193], [6.264, 9.827, 5.325], [7.703, 9.588, 10.404], [7.304, 8.705, 5.953], [10.283, 0.822, 16.784], [0.878, 6.188, 9.151], [2.779, 7.696, 13.118], [8.777, 10.401, 9.509], [6.096, 5.598, 9.943], [7.356, 10.327, 11.83], [4.189, 7.68, 12.276], [7.601, 5.665, 6.035], [6.919, 4.729, 8.789], [10.12, 2.775, 13.144], [8.339, 8.201, 10.957], [7.612, 5.646, 7.657], [3.636, 7.17, 10.828], [9.173, 5.46, 5.588], [9.669, 3.57, 14.466], [2.057, 3.175, 7.576], [10.387, 9.056, 5.996], [0.83, 9.924, 10.005], [5.102, 0.3, 5.981], [5.577, 5.195, 11.46], [5.566, 8.991, 8.331], [3.474, 5.05, 14.34], [2.328, 10.477, 10.404], [8.284, 4.318, 11.283], [7.103, 7.134, 5.498], [6.503, 0.292, 14.117], [1.957, 2.213, 5.162], [9.586, 7.206, 11.191], [1.336, 4.87, 5.679], [6.207, 9.412, 9.774], [0.067, 7.623, 12.439], [4.265, 4.306, 11.442], [10.391, 7.287, 9.822], [2.677, 1.403, 9.639], [1.203, 3.032, 12.882], [2.814, 0.393, 19.791], [4.641, 7.182, 15.832], [6.922, 6.458, 17.944], [1.286, 7.182, 22.343], [4.753, 6.439, 20.108], [8.208, 7.01, 20.203], [8.286, 5.817, 23.819], [10.036, 4.518, 23.448], [4.789, 1.933, 22.346], [4.789, 5.814, 23.815], [7.965, 8.147, 18.252], [8.344, 1.723, 20.235], [10.057, 5.879, 19.646], [1.436, 8.352, 18.285], [6.534, 9.766, 23.445], [6.539, 4.521, 23.446], [8.514, 4.55, 19.768], [6.725, 0.264, 19.769], [6.535, 8.294, 22.053], [9.99, 7.368, 18.247], [1.286, 1.932, 22.347], [1.315, 6.967, 20.202], [1.285, 8.622, 23.868], [8.284, 0.564, 23.822], [4.756, 2.43, 18.176], [10.126, 0.421, 19.75], [10.034, 9.768, 23.446], [3.037, 3.043, 22.062], [10.037, 3.044, 22.06], [8.283, 8.623, 23.865], [4.79, 3.374, 23.872], [2.396, 8.444, 16.499], [8.51, 9.738, 19.517], [3.439, 3.894, 18.833], [6.143, 9.083, 18.948], [4.783, 0.564, 23.818], [10.036, 8.293, 22.056], [3.036, 8.295, 22.056], [1.046, 4.468, 19.496], [8.286, 7.182, 22.341], [1.476, 3.195, 17.95], [0.753, 9.332, 14.185], [4.785, 7.182, 22.341], [3.038, 4.518, 23.448], [1.136, 9.645, 19.979], [1.287, 5.813, 23.816], [4.911, 0.639, 16.941], [6.598, 5.624, 19.698], [3.285, 9.196, 18.873], [1.15, 6.673, 14.7], [2.77, 6.463, 15.913], [0.961, 1.626, 16.073], [8.287, 3.375, 23.872], [2.788, 1.605, 18.171], [10.034, 5.765, 21.86], [7.843, 3.292, 16.508], [8.286, 1.931, 22.348], [6.861, 1.487, 18.167], [1.286, 3.371, 23.875], [3.029, 0.516, 21.861], [8.522, 5.906, 15.422], [3.036, 5.767, 21.862], [10.032, 0.515, 21.862], [2.91, 5.601, 19.714], [4.786, 8.622, 23.869], [6.534, 0.516, 21.862], [8.203, 3.045, 18.53], [4.794, 1.294, 20.045], [1.283, 0.563, 23.82], [6.538, 5.766, 21.858], [6.539, 3.044, 22.058], [3.035, 9.769, 23.446], [9.959, 1.817, 18.138], [6.213, 3.774, 18.988], [3.612, 3.561, 15.263], [2.456, 6.459, 17.959], [2.33, 4.186, 16.414], [4.665, 9.025, 17.19], [9.084, 9.907, 14.063], [7.225, 8.701, 16.487], [6.63, 1.444, 15.876], [6.738, 6.992, 15.237], [5.31, 6.498, 12.521], [5.033, 3.292, 16.312], [8.933, 0.548, 15.924], [10.049, 4.314, 17.415], [3.505, 2.116, 14.378], [1.232, 1.723, 20.231], [1.827, 0.926, 13.829], [9.115, 4.389, 15.893], [0.177, 10.007, 17.672], [2.474, 0.088, 11.971], [2.366, 4.723, 12.137]]}, "structure_after_r2SCAN": {"cell_angstrom": [10.5, 10.5, 29.0], "elements": "O O O O O O O O O O Si O O Si O Si O Si Si Si O O Si O Si Si O O O O O O O O O Si Si Si Si O O O O Si Si Si Si O O O O O O Si O Si Si Si O Si Si O O O Si O O O O O O O Hf O O Hf O O O Hf Hf O Hf O Hf Hf Hf Hf O Hf O O Hf O O O Hf Hf Hf O O O O O O O O O O O O Hf Hf O Hf Hf O O O Hf O O Hf O O O O O Hf O O O O O O Hf O O Hf O O O O Hf O O Ge O O Gd Gd O Gd Gd O O O O O O Gd Ge O O Gd", "tags": "000000101001100110010111001110000001011111110011010100101011101010111111111211222211112211212122112222211112221211221211111121212122122122112222111111111111111111111", "positions_angstrom": [[5.554, 1.892, 6.101], [6.562, 4.452, 5.593], [10.26, 9.547, 7.538], [0.335, 1.472, 8.657], [4.855, 10.169, 7.465], [3.696, 0.195, 5.125], [1.367, 4.894, 10.154], [0.95, 10.071, 5.211], [3.229, 9.275, 9.626], [6.982, 8.707, 7.566], [5.445, 3.518, 6.395], [7.295, 8.07, 13.436], [9.966, 0.899, 13.255], [2.313, 3.588, 6.029], [0.058, 5.784, 7.804], [3.352, 7.699, 9.306], [4.935, 8.86, 12.411], [0.138, 5.9, 6.189], [1.889, 1.726, 8.261], [6.408, 9.327, 12.902], [4.656, 7.613, 8.37], [2.218, 6.893, 8.539], [1.114, 7.696, 13.606], [8.012, 3.912, 9.674], [2.177, 0.62, 5.585], [10.296, 10.442, 8.867], [9.087, 5.612, 11.467], [6.908, 4.341, 12.103], [9.179, 3.0, 11.823], [8.821, 9.131, 5.508], [3.919, 3.954, 5.937], [5.776, 3.847, 7.985], [0.394, 7.495, 5.84], [2.238, 0.575, 7.193], [6.264, 9.827, 5.325], [7.725, 9.494, 10.333], [7.304, 8.705, 5.953], [10.188, 0.565, 16.71], [0.95, 6.049, 9.131], [2.682, 7.588, 13.033], [8.774, 10.391, 9.496], [6.105, 5.564, 9.966], [7.425, 10.087, 11.834], [4.095, 7.492, 12.217], [7.601, 5.665, 6.035], [6.919, 4.729, 8.789], [10.067, 2.505, 13.074], [8.345, 8.036, 10.689], [7.612, 5.646, 7.657], [3.585, 7.012, 10.76], [9.173, 5.46, 5.588], [9.615, 3.27, 14.413], [2.057, 3.175, 7.576], [10.387, 9.056, 5.996], [0.805, 9.917, 10.016], [5.102, 0.3, 5.981], [5.575, 5.037, 11.438], [5.566, 8.991, 8.331], [3.429, 4.78, 14.212], [2.328, 10.413, 10.38], [8.306, 4.211, 11.257], [7.103, 7.134, 5.498], [6.455, -0.106, 14.084], [1.957, 2.213, 5.162], [9.578, 7.111, 11.162], [1.336, 4.87, 5.679], [6.199, 9.421, 9.765], [-0.163, 7.665, 12.521], [4.341, 4.053, 11.344], [10.628, 7.167, 9.971], [2.678, 1.354, 9.634], [1.163, 2.737, 12.837], [2.698, 0.037, 19.649], [4.542, 6.845, 15.712], [6.794, 6.113, 17.812], [1.17, 6.761, 22.189], [4.651, 6.088, 19.996], [8.104, 6.634, 20.054], [8.169, 5.396, 23.665], [9.92, 4.096, 23.294], [4.672, 1.512, 22.192], [4.672, 5.393, 23.662], [7.873, 7.776, 18.086], [8.21, 1.318, 20.113], [9.972, 5.488, 19.463], [1.326, 8.007, 18.167], [6.418, 9.345, 23.291], [6.422, 4.1, 23.292], [8.41, 4.2, 19.616], [6.624, -0.118, 19.619], [6.418, 7.873, 21.9], [9.899, 7.028, 18.115], [1.169, 1.511, 22.194], [1.2, 6.598, 20.06], [1.168, 8.201, 23.714], [8.168, 0.143, 23.669], [4.65, 2.089, 18.07], [10.02, 0.045, 19.612], [9.918, 9.347, 23.292], [2.921, 2.622, 21.908], [9.92, 2.623, 21.906], [8.167, 8.202, 23.712], [4.673, 2.953, 23.719], [2.284, 8.094, 16.378], [8.404, 9.382, 19.325], [3.345, 3.577, 18.673], [6.056, 8.742, 18.737], [4.666, 0.143, 23.664], [9.92, 7.872, 21.902], [2.92, 7.874, 21.902], [0.988, 4.113, 19.414], [8.169, 6.761, 22.187], [1.418, 2.897, 17.816], [0.768, 9.131, 14.271], [4.669, 6.761, 22.188], [2.921, 4.096, 23.294], [1.025, 9.271, 19.841], [1.17, 5.392, 23.663], [4.786, 0.381, 16.767], [6.494, 5.279, 19.557], [3.173, 8.864, 18.724], [1.096, 6.384, 14.536], [2.68, 6.143, 15.795], [0.879, 1.432, 16.072], [8.171, 2.954, 23.719], [2.698, 1.282, 18.069], [9.917, 5.344, 21.707], [7.829, 3.016, 16.475], [8.17, 1.51, 22.194], [6.715, 1.137, 18.044], [1.169, 2.95, 23.722], [2.912, 0.095, 21.708], [8.495, 5.61, 15.345], [2.92, 5.346, 21.708], [9.915, 0.094, 21.709], [2.81, 5.259, 19.576], [4.669, 8.201, 23.715], [6.417, 0.095, 21.708], [8.039, 2.662, 18.47], [4.685, 0.908, 19.907], [1.167, 0.142, 23.666], [6.421, 5.345, 21.704], [6.422, 2.623, 21.905], [2.918, 9.348, 23.292], [9.818, 1.51, 18.069], [6.097, 3.412, 18.914], [3.589, 3.308, 15.168], [2.346, 6.128, 17.837], [2.273, 3.901, 16.28], [4.55, 8.725, 17.006], [9.045, 9.557, 13.987], [7.272, 8.311, 16.288], [6.517, 1.234, 15.709], [6.658, 6.616, 15.029], [5.177, 6.279, 12.519], [4.982, 3.059, 16.257], [8.869, 0.296, 15.82], [10.102, 4.089, 17.325], [3.569, 1.856, 14.276], [1.114, 1.325, 20.105], [1.796, 0.69, 13.817], [9.105, 4.109, 15.848], [0.127, 9.731, 17.559], [2.522, -0.028, 11.942], [2.377, 4.375, 12.01]]}, "run_times": ["melt and quench of 2 cells with the learned potential PET-MAD, 64 runs (165 atoms): 3,140 to 6,475 s each on 4 vCPUs (AMD EPYC, Intel Xeon).", "r²SCAN relaxation in VASP, 128 runs (165 atoms): 1,196 to 7,557 s each on 16 vCPUs (AMD EPYC, Intel Xeon).", "HSE06 single point in VASP, 4 runs (165 atoms): 1,632 to 2,377 s each on 16 vCPUs (AMD EPYC)."]}